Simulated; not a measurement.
{"formula": "In5As3S3", "space_group": "Pmm2", "property": "surface energy and band edges", "of": {"face": "(0 0 1)", "terminations": ["half a plane of In, with 2 S at 1.35 Å beneath it as cut", "half a plane of In, with As2S at 1.57 Å beneath it as cut"]}, "method": {"name": "r²SCAN+rVV10 on a slab", "program": "dft"}, "notes": ["The cut leaves half of one plane on each side, and a face that ends in a whole plane can have very different values.", "The cut breaks 5.8 In–As (2.60 to 2.63 Å) and 1.9 In–S (2.50 Å) bonds per nm², for the two new faces together.", "The slab's two sides differ, so its energy and stress are their means, and any pair of numbers is in the order of the terminations.", "The slab is bare and stoichiometric. A learned potential (PET-OMat) chose its cut."], "caution": "Some of these results are doubtful; see the notes after them.", "values": {"mean_surface_energy_J_per_m2": null, "ionisation_energy_eV": null, "electron_affinity_eV": null}, "structure": {"cell": {"a": 4.167, "b": 12.451, "c": 5.933}, "sites": [["In", "1a", 0, 0, 0], ["In", "2g", 0, 0.3485, 0.0274], ["In", "2h", 0.5, 0.1768, 0.5052], ["As", "1c", 0.5, 0, 0.2634], ["As", "2g", 0, 0.1779, 0.7669], ["S", "1b", 0, 0.5, 0.7775], ["S", "2h", 0.5, 0.3461, 0.2776]], "relaxed_in": "r²SCAN+rVV10", "starting_structure": "a calculated one, made by putting other elements into a structure from the Materials Project or the Crystallography Open Database and relaxing it with the learned potential PET-OMat", "slab": {"atoms": 66, "thickness_A": 17.8, "surface_cell": {"a": 8.33, "b": 12.45, "gamma": 90.0}}}, "ground_state": {"method": "r²SCAN+rVV10", "program": "dft", "energy_above_hull_meV_per_atom": 55, "magnetic_order": "none"}, "notes_on_the_results": {"notes": ["As cut, the slab has an electric field inside, from a polar cut or from charge that passes between its sides, and it wasn't relaxed. Another termination of this face needn't have one. Such a field tilts a slab's levels, and makes its energy depend on its thickness. So its figures are unreliable, and none is given as a value.", "The remaining notes are on the crystal's structure and ground state.", "At its size, the gap in r²SCAN+rVV10 is typically 20 to 40% too narrow, by our tests, and can be under half the real one."], "on_the_method": {"known_error": "None applies, since it gives no value."}}, "run_times": {"this_property": ["The learned potential PET-OMat, first guess at the structure, which DFT may not use (11 atoms): 7 s on 4 vCPUs (Intel Xeon).", "The learned potential PET-OMat, screening and relaxations of candidate slabs, 5 runs (at most 128 atoms): from 42 s (1 face) to 7.1 min (13 faces) on 16 vCPUs, summing to 13 min.", "r²SCAN+rVV10 single point, 25 runs: from 16 s (22 atoms, 35 k-points, cell with vacuum) to 4.5 min (55 atoms, 50 k-points, cell with vacuum) on 16 vCPUs (AMD EPYC), summing to 43 min.", "r²SCAN+rVV10 single point, 2 runs (11 atoms): 11 s (12 k-points, cell with vacuum) and 25 s (135 k-points) on 4 vCPUs (AMD EPYC).", "r²SCAN+rVV10 single point, 4 runs: from 11 s (11 atoms, 105 k-points) to 45 s (22 atoms, 81 k-points) on 4 vCPUs, summing to 1.9 min.", "r²SCAN+rVV10 relaxation in a fixed cell (11 atoms, 24 k-points, cell with vacuum, 6 steps): 31 s on 4 vCPUs (AMD EPYC).", "r²SCAN+rVV10 relaxation in a fixed cell, 3 runs (cell with vacuum): from 29 s (22 atoms, 24 k-points, 5 steps) to 4.4 min (110 atoms, 4 k-points, 9 steps) on 16 vCPUs (AMD EPYC), summing to 6.3 min.", "r²SCAN+rVV10 single point with band energies, 2 runs (cell with vacuum): 36 s (22 atoms, 35 k-points, bands at 33 k-points) and 6.4 min (110 atoms, 9 k-points, bands at 12 k-points) on 16 vCPUs (AMD EPYC).", "r²SCAN+rVV10 single point with band energies (11 atoms, 64 k-points, bands at 1 k-point): 14 s on 4 vCPUs (AMD EPYC).", "HSE06 single point with band energies (11 atoms, 64 k-points, bands at 1 k-point): 29 s on 16 vCPUs (AMD EPYC).", "HSE06 single point, 2 runs (cell with vacuum): 20 s (11 atoms, 12 k-points) and 6.4 min (66 atoms, 4 k-points) on 16 vCPUs (AMD EPYC).", "Together these used 21 vCPU-hours.", "These runs were for 9 cuts of its faces together."]}}